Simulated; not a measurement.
{"formula": "AgAu5Al", "space_group": "P4/mmm", "property": "optical response and colour of a metal", "method": {"name": "r²SCAN", "program": "dft", "known_error": "In our tests on 21 metals, its reflectance near 633 nm missed the measured one by 4 percentage points in the median, but by 19 to 28 in copper, TiN and AuAl₂, and in an earlier test by 38 in VN."}, "notes": ["The spectrum is that of independent particles, without local fields or spin–orbit coupling. The free electrons' damping isn't calculated, but taken as 0.1 eV. The transitions between bands are smeared by 0.1 eV, and their lifetimes, which would smooth peaks and dips, are left out.", "A reflectance is a flat surface's at normal incidence, and the colour is that of its mirror reflection in daylight. They and ε are means over polarisations. The film is free-standing and has that mean ε, and the sunlight is AM1.5G. The sphere is far smaller than the wavelength, and a value for a range is a mean over photon energy.", "r²SCAN puts the filled d bands of Au too high, so any transitions from them begin too low, in a true metal by some tenths of an eV.", "The lowest plasmon is taken as the first energy at which ε₁ rises through zero with an ε₂ under 2, or under 5 if that zero is sharp."], "structure": {"cell": {"a": 4.182, "c": 7.15}, "sites": [["Ag", "1a", 0, 0, 0], ["Au", "1c", 0.5, 0.5, 0], ["Au", "4i", 0, 0.5, 0.287], ["Al", "1d", 0.5, 0.5, 0.5]], "relaxed_in": "r²SCAN", "starting_structure": "a calculated one from the Alexandria database"}, "values": {"unscreened_plasma_energy_of_free_electrons_eV": 7.43, "least_unscreened_plasma_energy_over_polarisations_eV": 7.37, "polarisation_of_plasmon_and_onset": "none, as they are those of the mean ε", "lowest_plasmon_eV": null, "interband_onset_eV": null, "reflectance_percent": {"450 nm": 60, "550 nm": 81, "633 nm": 86, "650 nm": 87}, "permittivity_at_633_nm": {"ε1": -19, "ε2": 6.9}, "interband_ε2": {"0.5 eV": 101, "0.75 eV": 53, "1 eV": 30, "1.25 eV": 20, "1.5 eV": 17, "2 eV": 5.9, "3 eV": 5.8, "5 eV": 4.2}, "plasmonic_quality_−ε1/ε2_at_633_nm": 2.8, "colour_CIELAB": {"L*": 92, "a*": -1, "b*": 15, "C*": 16}, "sunlight_absorbed_by_an_opaque_piece_percent": 19, "daylight_through_a_10_nm_film_percent": 42, "width_of_hyperbolic_range_eV": 0.0, "absorption_of_a_small_sphere_in_water_um2_per_um3": {"400 to 700 nm": 28, "700 to 1350 nm": 1.7}, "mean_interband_ε2_from_800_to_2500_nm": 38}, "ground_state": {"method": "r²SCAN", "program": "dft", "energy_above_hull_meV_per_atom": 2, "magnetic_order": "none"}, "notes_on_the_results": {"notes": ["The free electrons' plasma energy is 7.43 eV (7.4 across c and 7.5 along c). The mean ε₁ first rises through zero at 5.78 eV, but with an ε₂ of 3.9 that is too damped to count as a plasmon. With such a loss a zero counts only if its width is under a fifth of its energy, and this one's width is more than that energy. The mean ε has no plasmon up to 22 eV.", "Up to 8 eV, the mean ε₂ of the transitions between bands has a local peak of 6.2 at 3.5 eV. It is already over 1 at 0.3 eV, the lowest energy that is looked at, so no onset is given.", "The absorption of a small sphere of it in water has no strong, clear peak between 0.5 and 5 eV, but rises to 93 μm² per μm³ by 5 eV. The sphere's plasmon needs ε₁ near −3.5 and a small ε₂.", "From 5.48 eV to 6.42 eV, ε₁ is negative for one polarisation and positive for another, and that is the widest of several such stretches. But to count as hyperbolic it has to be larger in size than ε₂ in both, and no such range is 0.05 eV wide. Within that stretch it comes nearest at 5.88 eV, where ε is 0.17 + 4.0i across c and −0.16 + 3.8i along c."]}, "run_times": {"this_property": ["r²SCAN single point with independent-particle optics (7 atoms, 486 k-points, 38 empty bands): 9.3 min on 4 vCPUs (AMD EPYC)."]}}